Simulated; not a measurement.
{"material": "Fm-3m Co(100) on Fm-3m ScS(100)", "family": "joints between two conductors", "design": {"substrate": "ScS", "film": "Co Fm-3m", "fit": 1}, "method": "One abrupt interface between two stoichiometric slabs in vacuum, at 0 K, with the film strained to the substrate. Indices are on the axes of each space group's standard setting. Each crystal was relaxed beforehand in r²SCAN+rVV10 in VASP. The learned potential PET-MAD ranked its faces and endings, and with D3 chose the arrangement, and but for magnetic metals and some other magnets set the film's thinning and inner displacements and each slab's far face, which DFT holds as they are. r²SCAN+rVV10 in our DFT code (PAW, 480 eV, dipole correction) relaxed up to 6 Å on each side of the interface, and the same atoms of each slab alone, for up to three pairs of endings. The values are those of the pair with the highest work of separation less the cost of its two cuts, which is the potential's less what the bare slabs gain in DFT.", "check_against_measurements": {"summary": "The works were compared with published values for 30 pairs. The 6 pairs of solid elements, whose values rest on estimated surface energies, were 0.27 J/m² off (root mean square), but the 24 of a metal on a carbide, nitride or boride, mostly measured as liquid drops and then raised by 28% (the median by which the solid metals' calculated surface energies exceed their liquids' measured surface tensions), were 1.3 J/m² too high on average, and their differences hardly beat predicting none (1.15 against 1.26 J/m²). The work functions of 41 faces, nearly all of elements, were 0.31 eV off, and 0.11 eV too low on average. Works between other compounds, and the distance, are unchecked. About a fifth of the library was added after this comparison: most of its magnets, ordered alloys and semimetals, every crystal of over 24 atoms, and those with Pr, Nd or a noble gas.", "properties": {"work of separation": {"bar": "missed, with an error in a change of 1.18 J/m², against a bar of 0.45 and 1.44 for predicting no change", "least_change_taken_as_resolved": "1.45 J/m²"}, "contact potential": {"bar": "missed, with an error in a change of 0.41 eV, against a bar of 0.30 and 0.82 for predicting no change", "least_change_taken_as_resolved": "0.45 eV"}}}, "warnings": ["Nothing tests how far the two crystals would react in time, or whether this interface could be grown. Other faces, endings or oxygen contents can give very different values."], "substrate": {"formula": "ScS", "space_group": "Fm-3m", "lattice_lengths_A": [5.205, 5.205, 5.205], "face": "(100)", "cells_in_the_ending": 1, "outer_planes_before_relaxing": "ScS, ScS at 2.6 Å", "on_the_relaxed_bare_face": "each element's outermost atom lies at a depth of 0.0 Å for S and 0.3 Å for Sc", "bare_work_function_eV": 2.81}, "film": {"formula": "Co", "space_group": "Fm-3m", "lattice_lengths_A": [3.502, 3.502, 3.502], "face": "(100)", "cells_in_the_ending": 1, "outer_planes_before_relaxing": "Co, Co at 1.8 Å", "note": "The lattice lengths are the unstrained crystal's, and the bare levels the strained film's.", "bare_work_function_eV": 4.54}, "fit": "9 cells of Co(100) on 4 of ScS(100), with [01-1] along [011], in 54.2 Å² and 103 atoms; the film is strained by −0.9% and −0.9% in the plane and +1.0% along its normal", "values": {"work_of_separation_J_per_m2": 1.95, "shortest_distance_across_A": 2.21, "contact_potential_eV": 1.73}, "standard_errors": {}, "definitions": {"work_of_separation_J_per_m2": "The energy to part the interface into two relaxed slabs, with the film still strained.", "shortest_distance_across_A": "The shortest distance between an atom of the substrate and one of the film.", "contact_potential_eV": "The film's work function less the substrate's, on the bare faces that join."}, "search": ["the learned potential PET-MAD, with D3's dispersion, relaxed 32 placings, and has a work of separation of 2.90 J/m² for this one", "ScS ends, before relaxing and in one cell of its face, in ScS, ScS at 2.6 Å", "the potential has no spin, and was given Ni in place of Co", "in the search, ferromagnetic Co kept its bulk's structure throughout"], "other_endings": [], "bonding": "shortest distance across 2.21 Å (Co–S, the film's atom first); contacts within 1.17 times their covalent radii and 0.7 Å of both atoms' shortest: Co–S 16.6 per nm² at 2.21–2.63 Å, Co–Sc 22.1 per nm² at 2.57–2.94 Å", "structure": {"cell_A": [[7.361, 0.0, 0.0], [0.0, 7.361, 0.0], [0.0, 0.0, 38.4]], "symbols": "Sc S Sc S Sc S Sc S Sc S Sc S Sc S Sc S Sc S Sc S Sc S Sc S Sc S Sc S Sc S Sc S Sc S Sc S Sc S Sc S Co Co Co Co Co Co Co Co Co Co Co Co Co Co Co Co Co Co Co Co Co Co Co Co Co Co Co Co Co Co Co Co Co Co Co Co Co Co Co Co Co Co Co Co Co Co Co Co Co Co Co Co Co Co Co Co Co Co Co Co Co Co Co", "substrate_atoms": 40, "positions_from_the_learned_potential_A": [[7.36, 7.36, 7.9], [1.84, 1.84, 7.59], [1.84, 1.84, 10.28], [7.36, 7.36, 10.36], [0.0, 0.0, 12.9], [1.84, 1.84, 12.9], [1.84, 1.84, 15.54], [7.35, 0.01, 15.48], [0.06, 7.32, 18.09], [1.85, 1.84, 18.2], [7.36, 3.68, 7.9], [1.84, 5.52, 7.59], [1.84, 5.52, 10.28], [7.36, 3.68, 10.36], [-0.0, 3.68, 12.9], [1.84, 5.52, 12.9], [1.84, 5.52, 15.43], [7.35, 3.67, 15.48], [0.06, 3.73, 18.09], [1.84, 5.52, 17.97], [3.68, 7.36, 7.9], [5.52, 1.84, 7.59], [5.52, 1.84, 10.28], [3.68, 7.36, 10.36], [3.68, -0.0, 12.9], [5.52, 1.84, 12.9], [5.52, 1.84, 15.63], [3.69, 0.01, 15.49], [3.63, 7.3, 18.1], [5.51, 1.84, 18.32], [3.68, 3.68, 7.9], [5.52, 5.52, 7.59], [5.52, 5.52, 10.28], [3.68, 3.68, 10.36], [3.68, 3.68, 12.9], [5.52, 5.52, 12.9], [5.52, 5.52, 15.54], [3.69, 3.68, 15.49], [3.63, 3.74, 18.09], [5.53, 5.52, 18.2], [4.34, 0.61, 30.81], [5.57, 6.75, 29.04], [4.34, 0.61, 27.27], [5.57, 6.75, 25.5], [4.34, 0.61, 23.73], [5.57, 6.75, 21.96], [4.34, 0.61, 20.19], [6.79, 0.61, 30.81], [0.66, 6.75, 29.04], [6.79, 0.61, 27.27], [0.66, 6.75, 25.5], [6.79, 0.61, 23.73], [0.66, 6.75, 21.96], [6.79, 0.61, 20.19], [1.88, 0.61, 30.81], [3.11, 6.75, 29.04], [1.88, 0.61, 27.27], [3.11, 6.75, 25.5], [1.88, 0.61, 23.73], [3.11, 6.75, 21.96], [1.88, 0.61, 20.19], [4.34, 5.52, 30.81], [5.57, 4.29, 29.04], [4.34, 5.52, 27.27], [5.57, 4.29, 25.5], [4.34, 5.52, 23.73], [5.57, 4.29, 21.96], [4.34, 5.52, 20.19], [6.79, 5.52, 30.81], [0.66, 4.29, 29.04], [6.79, 5.52, 27.27], [0.66, 4.29, 25.5], [6.79, 5.52, 23.73], [0.66, 4.29, 21.96], [6.79, 5.52, 20.19], [1.88, 5.52, 30.81], [3.11, 4.29, 29.04], [1.88, 5.52, 27.27], [3.11, 4.29, 25.5], [1.88, 5.52, 23.73], [3.11, 4.29, 21.96], [1.88, 5.52, 20.19], [4.34, 3.06, 30.81], [5.57, 1.84, 29.04], [4.34, 3.06, 27.27], [5.57, 1.84, 25.5], [4.34, 3.06, 23.73], [5.57, 1.84, 21.96], [4.34, 3.06, 20.19], [6.79, 3.06, 30.81], [0.66, 1.84, 29.04], [6.79, 3.06, 27.27], [0.66, 1.84, 25.5], [6.79, 3.06, 23.73], [0.66, 1.84, 21.96], [6.79, 3.06, 20.19], [1.88, 3.06, 30.81], [3.11, 1.84, 29.04], [1.88, 3.06, 27.27], [3.11, 1.84, 25.5], [1.88, 3.06, 23.73], [3.11, 1.84, 21.96], [1.88, 3.06, 20.19]], "relaxed_positions_A": [[7.36, 7.36, 7.9], [1.84, 1.84, 7.59], [1.84, 1.84, 10.28], [7.36, 7.36, 10.36], [0.0, 0.0, 12.9], [1.84, 1.84, 12.9], [1.84, 1.84, 15.52], [7.35, 0.01, 15.47], [0.07, 7.31, 18.01], [1.86, 1.84, 18.13], [7.36, 3.68, 7.9], [1.84, 5.52, 7.59], [1.84, 5.52, 10.28], [7.36, 3.68, 10.36], [0.0, 3.68, 12.9], [1.84, 5.52, 12.9], [1.84, 5.52, 15.44], [7.35, 3.67, 15.47], [0.07, 3.73, 18.0], [1.85, 5.52, 17.9], [3.68, 7.36, 7.9], [5.52, 1.84, 7.59], [5.52, 1.84, 10.28], [3.68, 7.36, 10.36], [3.68, 0.0, 12.9], [5.52, 1.84, 12.9], [5.52, 1.84, 15.61], [3.7, 0.01, 15.47], [3.63, 7.3, 18.0], [5.53, 1.84, 18.38], [3.68, 3.68, 7.9], [5.52, 5.52, 7.59], [5.52, 5.52, 10.28], [3.68, 3.68, 10.36], [3.68, 3.68, 12.9], [5.52, 5.52, 12.9], [5.52, 5.52, 15.52], [3.7, 3.67, 15.47], [3.63, 3.74, 18.0], [5.53, 5.52, 18.13], [4.33, 0.61, 30.85], [5.56, 6.75, 29.08], [4.33, 0.61, 27.31], [5.56, 6.75, 25.54], [4.32, 0.59, 23.77], [5.56, 6.73, 22.02], [4.38, 0.66, 20.37], [6.79, 0.61, 30.85], [0.65, 6.75, 29.08], [6.79, 0.61, 27.31], [0.65, 6.75, 25.54], [6.8, 0.59, 23.77], [0.67, 6.73, 21.94], [6.75, 0.66, 20.38], [1.88, 0.61, 30.85], [3.11, 6.75, 29.08], [1.88, 0.61, 27.31], [3.11, 6.75, 25.54], [1.88, 0.6, 23.76], [3.09, 6.73, 21.94], [1.88, 0.64, 20.21], [4.33, 5.52, 30.85], [5.56, 4.29, 29.08], [4.33, 5.52, 27.31], [5.56, 4.29, 25.54], [4.32, 5.52, 23.76], [5.56, 4.31, 22.02], [4.35, 5.52, 20.21], [6.79, 5.52, 30.85], [0.65, 4.29, 29.08], [6.79, 5.52, 27.31], [0.65, 4.29, 25.54], [6.8, 5.52, 23.76], [0.67, 4.31, 21.94], [6.75, 5.52, 20.21], [1.88, 5.52, 30.85], [3.11, 4.29, 29.08], [1.88, 5.52, 27.31], [3.11, 4.29, 25.54], [1.88, 5.52, 23.76], [3.09, 4.3, 21.94], [1.87, 5.52, 20.11], [4.33, 3.07, 30.85], [5.56, 1.84, 29.08], [4.33, 3.07, 27.31], [5.56, 1.84, 25.54], [4.32, 3.08, 23.77], [5.56, 1.84, 22.17], [4.38, 3.02, 20.37], [6.79, 3.07, 30.85], [0.65, 1.84, 29.08], [6.79, 3.07, 27.31], [0.65, 1.84, 25.54], [6.8, 3.08, 23.77], [0.67, 1.84, 22.03], [6.75, 3.02, 20.38], [1.88, 3.07, 30.85], [3.11, 1.84, 29.08], [1.88, 3.07, 27.31], [3.11, 1.84, 25.54], [1.88, 3.08, 23.76], [3.1, 1.84, 22.02], [1.88, 3.04, 20.21]], "largest_force_eV_per_A": 0.027}, "run_times": ["structure search with the learned potential PET-MAD and D3 (103 atoms): 87 s on 16 vCPUs (AMD EPYC).", "r²SCAN+rVV10 relaxation of a slab in our DFT code, 3 runs (40 to 103 atoms): 21 to 603 s each on 16 vCPUs (AMD EPYC, Intel Xeon).", "r²SCAN+rVV10 single point of a slab in our DFT code, 3 runs (40 to 103 atoms): 17 to 567 s each on 16 vCPUs (Intel Xeon)."]}